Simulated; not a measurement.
{"formula": "TlCuIO6", "space_group": "P312", "property": "band gap", "method": {"name": "HSE06, without phonons or spin–orbit coupling", "program": "dft", "known_error": "In our tests on nine magnetic oxides of copper, HSE06's gap was always wider than the measured one, by 1.4 eV on average."}, "notes": ["The least direct gap is taken within one spin.", "Spin–orbit coupling, which is left out, may narrow or close this gap.", "In our tests on 202 insulators with thallium, it took 0.15 eV off the gap in the median, and up to 1.0.", "HSE06 with spin–orbit coupling isn't set up here for magnets.", "The remaining notes are on the crystal's structure and ground state.", "r²SCAN binds monovalent Cu in oxides too weakly against divalent Cu and the metal, by about 0.1 eV for each Cu atom in our test against measurement. So it makes Cu₂O unstable against CuO and Cu, though the real one is stable.", "Without a U, r²SCAN can turn an insulating oxide or halide with moments into a metal.", "r²SCAN can give a metal moments that are too large, or that the real one lacks, and can choose the wrong order."], "caution": "The crystal's structure or ground state is in some doubt; see the notes after the results.", "structure": {"cell": {"a": 5.181, "c": 4.757}, "sites": [["Tl", "1a", 0, 0, 0], ["Cu", "1d", "1/3", "2/3", 0.5], ["I", "1f", "2/3", "1/3", 0.5], ["O", "6l", 0.3738, 0.0203, 0.7229]], "relaxed_in": "r²SCAN", "starting_structure": "a calculated one from the Alexandria database"}, "values": {"band_gap_eV": 0.26, "gap_type": "between opposite spins", "valence_top_at": "A", "conduction_bottom_at": "Γ", "least_direct_gap_eV": 0.54, "least_direct_gap_at": "Γ", "band_gap_with_spin_orbit_eV": null, "sizes_of_the_largest_moments_within_atomic_spheres_μB": {"Cu": 0.77}}, "ground_state": {"method": "r²SCAN", "program": "dft", "energy_above_hull_meV_per_atom": 15, "band_gap_eV": 0.0, "band_gap_with_spin_orbit_eV": 0.0, "magnetic_order": "ferromagnetic", "kind_of_order_is_decided_in_this_method": false}, "notes_on_the_results": {"notes": ["The valence top is in the minority spin, and the conduction bottom in the other.", "The remaining notes are on the crystal's structure and ground state.", "The magnetic order is undecided, since the lowest states are too close to rank with confidence.", "A distortion to a lower symmetry strains the crystal by up to 2.6% and shifts atoms by up to 0.07 Å, which is averaged out in the structure that is given."]}, "run_times": {"this_property": ["HSE06 single point with band energies, 3 runs (9 atoms, 126 k-points, spin-polarised): from 49 s (bands at 5 k-points) to 90 s (bands at 9 k-points) on 16 vCPUs (Intel Xeon), summing to 3.4 min.", "PBEsol+U single point, 2 runs (9 atoms, 3×3×3 k-mesh, spin-polarised): 8 s each on 4 vCPUs (Intel Xeon).", "PBEsol+U search for the lowest filling of the orbitals (9 atoms, 3×3×3 k-mesh, spin-polarised, light settings): 10 s on 4 vCPUs (Intel Xeon).", "Together these used 55 vCPU-minutes."]}}